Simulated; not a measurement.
{"formula": "NbCrSi", "space_group": "Pnma", "property": "electric field gradients and quadrupole couplings", "method": {"name": "r²SCAN", "program": "dft", "known_error": "In our tests on 74 crystals, none a known magnet or with a U, 83 quadrupole couplings lay typically 10% from the measured ones, but small ones can be far off, and in four salts with nearly degenerate d orbitals Fe's Mössbauer splittings were mostly 1.6 to 3 times too large."}, "notes": ["The gradients are for atoms at rest. Vzz is the tensor's principal value of largest size. A coupling is the size of eQVzz/h, for the isotope's tabulated quadrupole moment Q (Stone, IAEA, INDC(NDS)-0833, 2021).", "The gradients are those of the magnetic state, whose order, uneven filling of the orbitals or slight distortion can give a site a gradient or an asymmetry that the structure's symmetry forbids. Where it makes a site's atoms differ, the largest is given. An NQR line leaves out the hyperfine field of that order, which would split it.", "The remaining notes are on the crystal's structure and ground state.", "r²SCAN can give a metal moments that are too large, or that the real one lacks, and can choose the wrong order."], "caution": "Some of these results are doubtful; see the notes after them.", "structure": {"cell": {"a": 6.297, "b": 3.679, "c": 7.601}, "sites": [["Nb", "4c", 0.0348, 0.25, 0.1732], ["Cr", "4c", 0.1368, 0.25, 0.555], ["Si", "4c", 0.2583, 0.25, 0.8638]], "relaxed_in": "r²SCAN", "starting_structure": "a calculated one from the Open Quantum Materials Database"}, "values": {"sites": {"Nb": {"Vzz_1e21_V_per_m2": 3.48, "asymmetry": 0.33, "Vzz_axis": "along b", "isotope": "93Nb", "quadrupole_coupling_size_MHz": 26.9, "highest_NQR_line_MHz": 4.45}, "Cr": {"Vzz_1e21_V_per_m2": 2.19, "asymmetry": 0.48, "isotope": "53Cr", "quadrupole_coupling_size_MHz": 7.95, "highest_NQR_line_MHz": 4.13}, "Si": {"Vzz_1e21_V_per_m2": -0.7, "asymmetry": 0.4}}}, "ground_state": {"method": "r²SCAN", "program": "dft", "energy_above_hull_meV_per_atom": 0, "magnetic_order": "antiferromagnetic"}, "notes_on_the_results": {"notes": ["By Löwdin's projections, Nb's d orbitals hold 4.40 electrons, and dxy + dx²−y² − (dxz + dyz)/2 − dz² is +0.03, with z along the axis of Vzz. These counts move charge from anions to cations, so they compare only between sites with like neighbours, and to about 0.03 electron. A positive imbalance makes Vzz more positive, but uneven p orbitals, which aren't counted, often outweigh it.", "At Cr and Si, a coarser mesh of k-points may change the gradient by up to a quarter, or by 0.04 × 10²¹ V/m² where it is small."]}, "run_times": {"this_property": ["r²SCAN single point with electric field gradients, 2 runs (12 atoms, spin-polarised): 56 s (500 k-points) and 2.3 min (1,008 k-points) on 16 vCPUs (Intel Xeon).", "r²SCAN single point (12 atoms, 500 k-points, spin-polarised): 1.8 min on 16 vCPUs (Intel Xeon).", "Together these used 80 vCPU-minutes."]}}